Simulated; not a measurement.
{"formula": "AgAlSeS", "space_group": "Cc", "property": "point defect", "of": {"defect": "S on Al's site"}, "method": {"name": "r²SCAN supercell at one k-point, searched from several starting structures in PBEsol, corrected for its size, and set against HSE06's band edges", "program": "VASP 6.6.1, with our DFT code for the band edges and the permittivity, and pydefect 0.10.1 for the correction", "known_error": "This sort of defect wasn't checked systematically, but donors' levels deeper than 0.1 eV were 0.4 eV from measured ones on average, and anion vacancies' 0.6 eV; formation energies were 0.5 eV off for Schottky and Frenkel pairs, nearly all in halides, and a like calculation of neutral oxygen vacancies was 0.8 eV off."}, "notes": ["Charges from +3 to −3 were calculated, in a supercell of 48 atoms whose images lie 10.7 Å apart. There, at one mean-value k-point, away from Γ, VASP relaxed 29 defect structures with PBEsol, and then, with r²SCAN, the best at each charge that the defect held. A relaxation stops, often at its first step in the second functional, once it is predicted to gain under 4 meV more in the first or 8 meV in the second, and that gain is counted. One that runs out of steps may have up to 50 meV left. The size correction (after Kumagai and Oba) uses a static permittivity of 7.8 to 8.3 by axis.", "The remaining notes are on the crystal's structure and ground state.", "r²SCAN puts Cu's and Ag's filled d levels too high, so such a compound's gap is typically 0.6 to 1.1 eV too narrow, and can close."], "caution": "Some of these results are doubtful; see the notes after them.", "structure": {"cell": {"a": 8.291, "b": 8.303, "c": 6.677, "beta": 127.36}, "sites": [["Ag", "4a", 0, 0.1414, 0], ["Al", "4a", 0.016, 0.3799, 0.5011], ["Se", "4a", 0.1545, 0.1399, 0.747], ["S", "4a", 0.1173, 0.4013, 0.2543]], "relaxed_in": "r²SCAN", "starting_structure": "a calculated one, made by putting other elements into a structure from the Materials Project or the Crystallography Open Database and relaxing it with the learned potential PET-OMat"}, "values": {"host_band_gap_eV": 2.68, "stable_charges": [1, 0, -1, -2, -3], "transition_levels": [{"charges": "+1/0", "above_valence_band_eV": 0.58, "below_conduction_band_eV": 2.1}, {"charges": "0/-1", "above_valence_band_eV": 1.21, "below_conduction_band_eV": 1.48}, {"charges": "-1/-2", "above_valence_band_eV": 1.79, "below_conduction_band_eV": 0.89}, {"charges": "-2/-3", "above_valence_band_eV": 2.33, "below_conduction_band_eV": 0.35}], "formation_energy_with_fermi_level_at_valence_band_top_eV": {"+2": 2.72, "+1": 2.37, "0": 2.95, "-1": 4.15, "-2": 5.94, "-3": 8.28}, "formation_energy_with_fermi_level_in_mid_gap_eV": 2.81, "growth_for_these_energies": {"favours_the_defect": "most", "chemical_potentials_from_elements_at_0_K_eV": {"S": -0.34, "Al": -2.7}, "in_equilibrium_with": ["elemental Se", "solid AgAlS₂ from the Materials Project", "solid AgAlSe₂ from the Materials Project", "solid AgSe₂ (structure by analogy)"]}, "opposite_growth": {"chemical_potentials_from_elements_at_0_K_eV": {"S": -1.08, "Al": -1.49}, "in_equilibrium_with": ["elemental Ag", "solid AgAlS₂ from the Materials Project", "solid Al₂S₃ from the Materials Project"], "adds_to_formation_energy_eV": 1.95}, "unpaired_electrons": {"+1": 0, "0": 1, "-1": 0, "-2": 1, "-3": 0}, "capture_of_a_carrier": {"charge_before": 0, "captures": "electron", "zero_phonon_line_eV": 1.48, "relaxation_energy_eV": 0.26, "mean_phonon_energy_meV": 32, "huang_rhys_factor": null, "classical_barrier_to_nonradiative_capture_eV": 1.44, "emission_peak_if_radiative_eV": 1.22, "emission_width_at_300_K_eV": 0.29}}, "ground_state": {"method": "r²SCAN", "program": "our DFT code", "energy_above_hull_meV_per_atom": 4, "magnetic_order": "none"}, "notes_on_the_results": {"notes": ["Aligned by the mean electrostatic potential, HSE06's valence-band top lies 0.47 eV below r²SCAN's, and its conduction-band bottom 0.11 eV above r²SCAN's, whose gap is 2.10 eV with the supercell's settings. Unless it is said below, a deep level stays put while those edges move, so its depth changes by that edge's shift.", "At a charge of +1, it has 2 Se at 2.39 to 2.44 Å and 2 S at 2.40 to 2.43 Å, where Al had 2 S at 2.27 Å and 2 Se at 2.39 Å. At a charge of 0, with one unpaired electron and 53% of the atoms' spin on two S, it has 2 Se at 2.28 to 2.39 Å and 1 S at 2.52 Å, where Al had 2 S at 2.27 Å and 2 Se at 2.39 Å (of which 1 S is now 3.28 Å away), and lies 1.1 Å off the site. At a charge of −1, it has 2 Se at 2.31 to 2.47 Å and 1 S at 2.50 Å, where Al had 2 S at 2.27 Å and 2 Se at 2.39 Å (of which 1 S is now 3.25 Å away), and lies 1.0 Å off the site. At a charge of −2, with one unpaired electron and 58% of the atoms' spin on one Se and one S, it has 1 Al at 2.24 Å, 1 Se at 2.25 Å and 1 Ag at 2.66 Å, where Al had 2 S at 2.27 Å and 2 Se at 2.39 Å (of which 1 Se is now 3.58 Å away and 2 S are now 3.24 to 3.72 Å away), and lies 2.2 Å off the site, and one Ag atom has moved 1.6 Å off its site, and two Se have formed a bond of 2.85 Å. At a charge of −3, it has 1 Al at 2.18 Å and 1 Se at 2.28 Å, where Al had 2 S at 2.27 Å and 2 Se at 2.39 Å (of which 1 Se is now 3.57 Å away and 2 S are now 3.43 to 3.72 Å away), and lies 2.2 Å off the site, and one Se atom has moved 1.7 Å away from the defect's site.", "These energies put the crystal 4 meV per atom above its competing phases of other formulas, which is within the functional's error, so it is taken as level with them, which narrows the chemical potentials' range or fixes them.", "At a charge of 0 the defect can capture an electron from the conduction-band bottom, which frees 1.48 eV. The atoms then move, by 4.4 amu^½ Å in mass-weighted distance, and give 0.26 eV to phonons, so the emission peaks at 1.22 eV. Of that relaxation, 0.08 eV is the correction for the cell's size, mostly for the ions' polarisation beyond it. The motion and its forces are only those within the cell. By the forces that set off that motion, the phonons' mean energy is 32 meV, and so the Huang–Rhys factor is 8.1. That makes the band 0.21 eV wide at half its height in the cold, and 0.29 eV at 300 K. The two states' parabolas cross 1.4 eV up, which is the classical barrier to capture without light. Any error in HSE06's gap passes into these energies. Stiff modes rule the phonons' mean energy, and far softer ones the atoms' motion, so that Huang–Rhys factor can't be trusted. In our tests in GaN, this method's emission peaks were 0.15 to 0.9 eV too low.", "At a charge of +2, where it isn't stable, the last carriers may be the band's own, which only so small a cell holds near the defect. The size correction reaches 1.9 eV, so the energy at a charge of −3 is less sure. At a charge of −2 and −3 it has moved so far that it is really an interstitial beside a vacancy. Only the nearest neighbours are listed, so longer bonds may be left out. HSE06 often makes so wide a gap too narrow, by a few tenths of an eV or, in the widest, by over 2 eV, so levels may lie further from one edge or both than is given, and one just inside the true gap may be missed. The edges' error also passes into the formation energies of charged states, and of those with a shallow or localised carrier."]}, "run_times": {"this_property": ["Our DFT code, r²SCAN single point (8 atoms, 60 k-points): 10 s on 4 vCPUs (AMD EPYC).", "Our DFT code, HSE06 single point with band energies (8 atoms, 60 k-points, bands at 3 k-points): 54 s on 16 vCPUs (AMD EPYC).", "Our DFT code, r²SCAN single point with band energies (8 atoms, 5×5×5 k-mesh, bands at 4 k-points): 14 s on 4 vCPUs (AMD EPYC).", "Our DFT code, r²SCAN DFPT Γ-point phonons, permittivity and Born charges with their ground state (8 atoms, 80 k-points, further k-points of its own for the field's response): 42 s on 16 vCPUs (AMD EPYC).", "pydefect, finite-size charge corrections, 39 runs: 2 to 4 s each on 4 vCPUs (AMD EPYC), summing to 1.8 min.", "Its runs, timed or not, include those on the perfect crystal, and any on an element, but not those behind its hull of competing phases."]}}